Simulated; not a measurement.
{"formula": "YZrB4", "space_group": "Immm", "property": "relaxed structure and formation energy", "method": {"name": "r²SCAN", "program": "dft", "known_error": "On alloys and other crystals with few anions or none in our tests, it missed measured formation enthalpies by 0.05 eV per atom and volumes by 1.5% on average. Its competing phases and elements may have used any of our builds. Put on one zero, their energies agreed within 0.13 meV per atom in nine of ten, but about one magnetic run in fifty ended in another state."}, "notes": ["A learned potential took the relaxation's first steps, and DFT finished it. No distortion of lower symmetry was looked for, except any that an order of spins or orbitals brings, so the crystal may be unstable against one.", "The hull is built from a list of measured and predicted phases of these elements, in the same method. Most of those were relaxed by a learned potential and then loosely by DFT, which in a few left the potential's cell as it was.", "In our tests the cohesive energies of 22 transition metals missed by 0.4 eV per atom on average, and a compound carries its elements' errors in proportion.", "The states at the Fermi level are averaged over about 0.1 eV.", "The formation energy is relative to hcp Y (ferromagnetic in r²SCAN, unlike the real metal; the moments lower that metal by about 40 meV per Y atom), ω-Zr (lower in r²SCAN than its usual form) and α-rhombohedral B."], "caution": "Some of these results are doubtful; see the notes after them.", "structure": {"cell": {"a": 3.226, "b": 5.599, "c": 7.408}, "sites": [["Y", "2a", 0, 0, 0], ["Zr", "2c", 0.5, 0.5, 0], ["B", "8l", 0, 0.3337, 0.2487]], "relaxed_in": "r²SCAN", "before_relaxation": {"source": "a calculated one from the Alexandria database", "space_group": "Immm", "cell": {"a": 3.227, "b": 5.612, "c": 7.41}, "sites": [["Y", "2a", 0, 0, 0], ["Zr", "2c", 0.5, 0.5, 0], ["B", "8l", 0, 0.334, 0.2485]]}}, "values": {"formation_energy_eV_per_atom": -0.82, "energy_above_hull_meV_per_atom": 32, "cohesive_energy_eV_per_atom": 6.58, "band_gap_eV": 0.0, "states_at_fermi_level_per_eV_per_atom": 0.2, "unenhanced_sommerfeld_coefficient_mJ_per_K2_per_mol_of_atoms": 0.47, "density_g_per_cm3": 5.54, "volume_Å3_per_atom": 11.15, "magnetic_order": "none", "dimensions_of_bonding": 3, "is_polar": false, "nearest_neighbours_Å": {"B–B": 1.86, "Y–B": 2.62, "Zr–B": 2.62}, "neighbours": {"Y": "12 B (4 at 2.62 and 8 at 2.63 Å), 2 Y at 3.23 Å and 6 Zr (4 at 3.23 and 2 at 3.70 Å)", "Zr": "12 B (8 at 2.62 and 4 at 2.64 Å), 2 Zr at 3.23 Å and 6 Y (4 at 3.23 and 2 at 3.70 Å)", "B": "3 B (1 at 1.86 and 2 at 1.87 Å), 3 Zr (2 at 2.62 and 1 at 2.64 Å) and 3 Y (1 at 2.62 and 2 at 2.63 Å)"}, "lowest_mixture_of_other_formulas": [{"formula": "YB2", "space_group": "P6/mmm", "share_of_atoms": 0.5, "formation_energy_eV_per_atom": -0.629, "structure_is_from": "the Materials Project"}, {"formula": "ZrB2", "space_group": "P6/mmm", "share_of_atoms": 0.5, "formation_energy_eV_per_atom": -1.063, "structure_is_from": "the Materials Project"}], "energy_above_that_mixture_meV_per_atom": 26}, "notes_on_the_results": {"notes": ["The crystal lies 32 meV per atom above another structure of this formula, one from OQMD in space group P6/mmm. That structure has a formation energy of −0.852 eV per atom and 11.2 Å³ per atom, and is listed with 6 atoms in its primitive cell. On its own mesh of k-points, that structure's gap is zero in r²SCAN.", "No lower state came from starting with parallel spins."]}, "run_times": {"relaxation_and_ground_state": ["The learned potential PET-MAD, first guess at the structure, which DFT may not use (6 atoms): 12 s on 4 vCPUs (AMD EPYC).", "r²SCAN single point, 5 runs (6 atoms): from 5 s (144 k-points, spin-polarised) to 12 s (576 k-points, spin-polarised, light settings) on 4 vCPUs (Intel Xeon), summing to 46 s.", "r²SCAN relaxation (6 atoms, 576 k-points, 6 steps): 14 s on 4 vCPUs (Intel Xeon).", "r²SCAN single point with band energies (6 atoms, 720 k-points, bands at 450 k-points): 16 s on 4 vCPUs (Intel Xeon).", "Together these used 5.9 vCPU-minutes."]}}